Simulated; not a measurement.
{"formula": "MnCoAl2", "space_group": "P4/mmm", "property": "phonon spectrum", "method": {"name": "harmonic phonons by finite displacements in r²SCAN", "program": "The DFT code for the forces and phonopy 4.13 for the interpolation, with our own scripts for the force constants and sums", "known_error": "In our tests on crystals that r²SCAN makes magnetic metals, the highest optical frequency at Γ, without any longitudinal shift, was typically 4% from the measured one and at worst 19% (12 crystals), but it gave a stable ferromagnet (hcp Co) a large imaginary mode in two programs."}, "notes": ["The force constants are from frozen waves at 12 distinct wavevectors, on a superlattice that is at least 11 Å across.", "The electrons are smeared by 0.15 eV, which weakens any anomaly that comes from the Fermi surface.", "The sums over the modes are given whether or not the crystal survives to each temperature, and leave out anharmonicity, thermal expansion, the electrons' part and the spins' part.", "The forces are those of its calculated ferrimagnetic order at 0 K.", "The k-points can move a metal's low modes far: in our tests a denser mesh raised one by half in one metal, and made a large imaginary one real in another.", "An instability that the Fermi surface causes between the calculated wavevectors could be missed, as could a weak one to a uniform strain.", "The Debye temperature is that of a Debye spectrum with the same mean frequency, and can lie far from the usual one, which rests on the sound waves.", "The dispersion's lines are in the reciprocal axes of the conventional cell, and run from Γ up to the wave that doubles the primitive cell. A point with * is interpolated, which is least sure for the lowest branches, and can make a real mode imaginary.", "The remaining notes are on the crystal's structure and ground state.", "r²SCAN puts the magnetic metals Cr, Fe and Co too low in energy beside many of their compounds, so one that has been made can seem unstable, most of all where that element is among its competing phases.", "r²SCAN can give a metal moments that are too large, or that the real one lacks, and can choose the wrong order."], "caution": "The crystal's structure or ground state is in some doubt; see the notes after the results.", "values": {"has_imaginary_modes": false, "highest_frequency_cm-1": 390, "optical_frequencies_at_gamma_cm-1": [193, 193, 218, 279, 279, 323, 323, 337, 351], "frequencies_at_zone_boundary_cm-1": {"Z": [105, 119, 119, 133, 133, 160, 299, 299, 314, 314, 327, 382], "X": [153, 158, 188, 219, 235, 248, 276, 276, 300, 368, 375, 384], "R": [156, 173, 189, 200, 218, 232, 272, 280, 320, 362, 371, 390], "A": [212, 212, 218, 231, 231, 231, 294, 335, 368, 368, 382, 382], "M": [213, 213, 213, 237, 237, 261, 295, 333, 368, 368, 382, 382]}, "dispersion_cm-1": {"(ζ, 0, 0)": {"ζ = 0": [0, 0, 0, 193, 193, 218, 279, 279, 323, 323, 337, 351], "ζ = 1/8*": [68, 74, 102, 189, 197, 199, 279, 305, 319, 331, 335, 356], "ζ = 1/4": [129, 139, 177, 178, 183, 207, 278, 306, 324, 346, 348, 367], "ζ = 3/8*": [160, 161, 173, 198, 222, 231, 277, 289, 310, 363, 373, 374], "ζ = 1/2": [153, 158, 188, 219, 235, 248, 276, 276, 300, 368, 375, 384]}, "(ζ, ζ, 0)": {"ζ = 0": [0, 0, 0, 193, 193, 218, 279, 279, 323, 323, 337, 351], "ζ = 1/8*": [92, 103, 142, 187, 188, 202, 293, 311, 322, 332, 335, 356], "ζ = 1/4": [160, 172, 189, 192, 218, 231, 315, 325, 326, 347, 354, 357], "ζ = 3/8*": [198, 201, 210, 229, 231, 244, 299, 341, 357, 364, 366, 372], "ζ = 1/2": [213, 213, 213, 237, 237, 261, 295, 333, 368, 368, 382, 382]}, "(0, 0, ζ)": {"ζ = 0": [0, 0, 0, 193, 193, 218, 279, 279, 323, 323, 337, 351], "ζ = 1/8*": [32, 33, 33, 188, 188, 212, 282, 282, 322, 322, 333, 358], "ζ = 1/4*": [63, 66, 66, 173, 173, 194, 289, 289, 320, 320, 329, 370], "ζ = 3/8*": [91, 96, 96, 152, 152, 173, 296, 296, 317, 317, 327, 378], "ζ = 1/2": [105, 119, 119, 133, 133, 160, 299, 299, 314, 314, 327, 382]}}, "density_of_states": {"bin_width_cm-1": 20, "percent_of_modes": [0, 0, 0, 1, 1, 1, 2, 4, 7, 10, 12, 10, 1, 1, 7, 11, 8, 9, 13, 2]}, "mean_frequency_cm-1": 262, "mean_frequency_by_element_cm-1": {"Mn": 205, "Co": 220, "Al": 312}, "debye_temperature_of_the_mean_frequency_K": 503, "widest_gap_cm-1": 11, "branch_groups": [{"branches": 6, "range_cm-1": [0, 261], "kinetic_energy_percent": {"Mn": 45, "Co": 41, "Al": 14}}, {"branches": 6, "range_cm-1": [272, 390], "kinetic_energy_percent": {"Al": 86}}], "zero_point_energy_meV_per_atom": 48.8, "vibrational_free_energy_meV_per_atom": {"50 K": 49, "100 K": 48, "200 K": 38, "298 K": 19, "600 K": -78, "1000 K": -265}, "vibrational_entropy_J_per_K_mol_atoms": {"50 K": 0.7, "100 K": 4.3, "200 K": 14.2, "298 K": 22.3, "600 K": 38.4, "1000 K": 50.9}, "isochoric_heat_capacity_J_per_K_mol_atoms": {"50 K": 2.1, "100 K": 9.4, "200 K": 18.5, "298 K": 21.7, "600 K": 24.1, "1000 K": 24.6}, "isochoric_specific_heat_at_298_K_J_per_g_K": 0.516, "mean_on_site_force_constant_N_per_m": {"Mn": 145, "Co": 185, "Al": 162}, "rms_displacement_along_one_axis_at_298_K_Å": {"Mn": 0.066, "Co": 0.064, "Al": 0.067}, "rms_displacement_along_one_axis_at_0_K_Å": {"Mn": 0.04, "Co": 0.038, "Al": 0.047}, "rms_displacement_by_axis_at_298_K_Å": {"Mn": {"c": 0.066, "perpendicular to c": 0.066}, "Co": {"c": 0.074, "perpendicular to c": 0.059}, "Al": {"c": 0.071, "perpendicular to c": 0.065}}}, "structure": {"cell": {"a": 2.801, "c": 6.32}, "sites": [["Mn", "1a", 0, 0, 0], ["Co", "1b", 0, 0, 0.5], ["Al", "2h", 0.5, 0.5, 0.2737]], "relaxed_in": "r²SCAN", "starting_structure": "a calculated one from the Materials Project"}, "ground_state": {"method": "r²SCAN", "program": "dft", "energy_above_hull_meV_per_atom": 20, "magnetic_order": "ferrimagnetic"}, "notes_on_the_results": {"notes": ["The zone's boundary is listed only where a wave doubles the cell. The softest mode there has 71% of its kinetic energy on Co and 29% on Al, and moves the atoms mostly along c. Co moves furthest.", "The remaining notes are on the crystal's structure and ground state.", "Learned potentials relaxed some other structures of this formula and put them higher, and DFT didn't calculate them, so one may still be lower."]}, "run_times": {"this_property": ["r²SCAN single point (4 atoms, 3,072 k-points, spin-polarised): 34 s on 4 vCPUs (AMD EPYC).", "r²SCAN single point, 28 runs (spin-polarised): from 27 s (4 atoms, 3,072 k-points) to 4.7 min (16 atoms, 768 k-points) on 16 vCPUs, summing to 41 min.", "phonopy, phonon spectrum and thermal properties from given force constants (4 atoms): 2 s on 4 vCPUs (AMD EPYC).", "phonopy, phonon density of states from given force constants (4 atoms): 2 s on 4 vCPUs (AMD EPYC).", "phonopy, phonon dispersion from given force constants (4 atoms): 2 s on 4 vCPUs (AMD EPYC).", "Together these used 11 vCPU-hours."]}}